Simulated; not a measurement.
{"formula": "Sc5Mg4Au", "space_group": "P4/mmm", "property": "Bader charges", "method": {"name": "r²SCAN, with Bader's analysis of the density", "program": "our DFT code", "known_error": "In our tests on over 100 crystals, our DFT code's and VASP's mean charges of an element differed by 0.01 e in the median, and by about 0.3 e at most, in perchlorates, where our DFT code's match a calculation with all the electrons."}, "notes": ["Sites are numbered by element in the order of the structure's list, and are given only where an element's atoms differ by 0.05 e or more.", "A Bader charge is not an oxidation state: in a salt it's usually smaller, and in an alloy it also counts how the atoms share the space.", "Our own script averages the atoms' charges, and gives any maximum of the density on a bond between two like atoms of a non-metal or metalloid to those atoms.", "Electrons between the atoms, as in an electride, count as an atom's unless the density has a maximum there.", "The values leave out spin–orbit coupling."], "caution": "The crystal's structure or ground state is in some doubt; see the notes after the results.", "values": {"mean_charges_e": {"Sc": 1.08, "Mg": -0.76, "Au": -2.36}, "charges_of_unlike_sites_e": {"Sc1": 0.89, "Sc2": 0.92, "Sc3": 1.33, "Mg1": -0.85, "Mg2": -0.66}, "mean_basin_volumes_Å3": {"Sc": 16.6, "Mg": 26.4, "Au": 34.4}}, "structure": {"cell": {"a": 3.53, "c": 17.897}, "sites": [["Sc", "1a", 0, 0, 0], ["Sc", "2g", 0, 0, 0.2075], ["Sc", "2g", 0, 0, 0.4123], ["Mg", "2h", 0.5, 0.5, 0.1036], ["Mg", "2h", 0.5, 0.5, 0.3082], ["Au", "1d", 0.5, 0.5, 0.5]], "relaxed_in": "r²SCAN", "starting_structure": "a calculated one from the Alexandria database"}, "ground_state": {"method": "r²SCAN", "program": "our DFT code", "energy_above_hull_meV_per_atom": 32, "magnetic_order": "ferrimagnetic", "kind_of_order_is_decided_in_this_method": false}, "notes_on_the_results": {"notes": ["The remaining notes are on the crystal's structure and ground state.", "The magnetic order is undecided, since the lowest states are too close to rank with confidence. DFT often gives a metal weak moments that the real one lacks, so this one's may not be real."]}, "run_times": {"this_property": ["Our DFT code, r²SCAN single point with Bader charges (10 atoms, 392 k-points, spin-polarised): 25 s on 16 vCPUs (AMD EPYC)."]}}